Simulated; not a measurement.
{"formula": "ScTi2N3", "space_group": "Immm", "property": "surface energy and work function", "of": {"face": "(0 0 1)", "termination": "half a plane of ScN, with TiN at 1.55 Å beneath it as cut"}, "method": {"name": "r²SCAN on a slab", "program": "dft", "known_error": "In our r²SCAN tests, work functions were 0.2 eV too low on average and up to 0.7 (37 faces of 16 crystals), and five elements' mean surface energies within 21% of measurement; compounds' are untested."}, "notes": ["Those differ slightly, which adds to the error of any difference between the runs, and can by itself fail a check.", "The surface stress is rough: in our test on one face of a metal, it went from 0.8 to 1.9 N/m with the mesh and the thickness.", "The cut leaves half of one plane on each side, and a face that ends in a whole plane can have very different values.", "The slab is bare and stoichiometric. A learned potential (PET-OMat) chose its cut and starting positions, from which r²SCAN relaxed it. A reconstruction may have been missed, and no other thickness was tried."], "values": {"surface_energy_J_per_m2": 2.16, "work_function_eV": 1.92, "tensile_surface_stress_averaged_over_directions_N_per_m": 2.4, "outer_atoms_move_out_from_slab_middle_A": {"N": -0.16, "Sc": -0.13}}, "structure": {"cell": {"a": 3.044, "b": 4.321, "c": 9.139}, "sites": [["Sc", "2a", 0, 0, 0], ["Ti", "4i", 0, 0, 0.3344], ["N", "2d", 0.5, 0, 0.5], ["N", "4j", 0.5, 0, 0.1728]], "relaxed_in": "r²SCAN", "starting_structure": "a calculated one from the Alexandria database", "slab": {"atoms": 36, "thickness_A": 13.7, "surface_cell": {"a": 4.32, "b": 6.09, "gamma": 90.0}}}, "ground_state": {"method": "r²SCAN", "program": "dft", "energy_above_hull_meV_per_atom": 18, "magnetic_order": "none"}, "notes_on_the_results": {"notes": ["The cut breaks 38.0 Sc–Ti (3.05 to 3.06 Å), 15.2 Sc–N (2.19 Å), 15.2 Ti–N (2.15 Å), 7.6 Sc–Sc (3.04 Å) and 7.6 Ti–Ti (3.03 Å) bonds per nm², for the two new faces together."]}, "run_times": {"this_property": ["The learned potential PET-OMat, first guess at the structure, which DFT may not use (6 atoms): 7 s on 4 vCPUs (AMD EPYC).", "The learned potential PET-OMat, screening and relaxations of candidate slabs, 3 runs (at most 112 atoms): from 33 s (1 face) to 89 s (14 faces) on 16 vCPUs, summing to 3.1 min.", "r²SCAN relaxation in a fixed cell (30 atoms, 48 k-points, cell with vacuum, 6 steps): 55 s on 4 vCPUs (Intel Xeon 6975P-C).", "r²SCAN single point, 2 runs: 28 s (6 atoms, 3,240 k-points) and 86 s (30 atoms, 108 k-points, cell with vacuum) on 4 vCPUs (Intel Xeon).", "r²SCAN relaxation in a fixed cell, 3 runs (cell with vacuum): from 35 s (36 atoms, 54 k-points, 5 steps) to 65 s (48 atoms, 42 k-points, 6 steps) on 16 vCPUs (AMD EPYC), summing to 2.8 min.", "r²SCAN single point, 4 runs: from 25 s (12 atoms, 1,755 k-points) to 59 s (24 atoms, 198 k-points, cell with vacuum) on 16 vCPUs (AMD EPYC), summing to 2.4 min.", "r²SCAN single point (6 atoms, 3,366 k-points): 60 s on 4 vCPUs (AMD EPYC).", "r²SCAN single point (48 atoms, 99 k-points, cell with vacuum): 2.2 min on 16 vCPUs (AMD EPYC).", "Together these used 3.1 vCPU-hours.", "These runs were for 4 cuts of its faces together."]}}